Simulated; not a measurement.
{"formula": "PrCuO2", "space_group": "R-3m", "property": "band gap's change with temperature", "method": {"name": "the non-adiabatic theory of Allen, Heine and Cardona, with r²SCAN's electrons and harmonic phonons from displaced atoms in a supercell", "program": "VASP 6.6.1, with our DFT code for the Born charges, the electronic permittivity and the expansion's effect on the gap; UPET 0.3.1 for the learned potentials; phonopy 4.13.0 to test the phonons; and our own scripts for the force constants, the longest polar waves, Fröhlich's estimate and the expansion", "known_error": "In our tests on tetrahedral group IV, III–V and II–VI semiconductors, 12 slopes near 300 K were typically 12% off measurement, mostly too gentle, and 15 zero-point shifts 40% off (most against the values in Miglio et al., arXiv:2011.12765), mostly too large in size, but other crystals may err far more: in LiH the method missed nearly all of the gap's measured fall from 0 to 300 K."}, "notes": ["Each shift, and each change of the cell, is from the static crystal, whose atoms are at rest. A band edge's shift is positive upward in energy. The edges' wave vectors are the ground state's, and a real or warm crystal may order its valleys otherwise. Excitons, spin–orbit coupling and the phonons' anharmonicity are left out.", "The thermal expansion is by the quasi-harmonic approximation to first order, in the learned potential PET-OMat, on a structure that the potential relaxed and DFT didn't. Its strains are put on the cell that is given, and DFT gives their effect on the gap.", "Such potentials' expansions are typically 10 to 20% off measurement, and sometimes far more, and they often err on which axis expands more.", "Of the learned potentials that we use for expansion, no other suits all its elements, to check it by.", "The phonons were calculated in one supercell, of 192 atoms and with one wave vector for its electrons, and interpolated to a mesh of 24×24×24, with a correction for longer polar waves.", "A broadening of the levels by 20 meV leaves the polar phonons' part of the slope unsure by about 20%, and usually too steep.", "Those runs hold the 4f electrons of Pr in the core.", "The real gap of some compounds of Cu widens with warming. If this is such a crystal, even the slope's sign may be wrong. After our tests, and with our DFT code, this method gave PbTe +0.03 meV/K in all and −0.08 at a fixed lattice, against a measured +0.3 to +0.5 (quoted in arXiv:1809.02643).", "Fröhlich's binding, αħω, is what the field of the polar phonons alone would give a carrier at its band edge, and is only for comparison. Its mass is the square of the mean of √m over directions and over the edge's bands, a polar phonon's energy from the edge.", "A band edge's k is in the reciprocal vectors of the cell that is given.", "The remaining notes are on the crystal's structure and ground state.", "Pr is calculated as trivalent, with its 4f electrons held in the core, so their moment and levels are left out. Its PAW file is pslibrary's, regenerated with an added f projector that was set by agreement with VASP.", "r²SCAN binds monovalent Cu in oxides too weakly against divalent Cu and the metal, by about 0.1 eV for each Cu atom in our test against measurement. So it makes Cu₂O unstable against CuO and Cu, though the real one is stable. Pr's filled 4f level can really lie above the anions' bands, and narrow the gap greatly.", "r²SCAN puts Cu's and Ag's filled d levels too high, so such a compound's gap is typically 0.8 to 1.5 eV too narrow, and can close."], "caution": "Some of these results are doubtful; see the notes after them.", "values": {"slope_at_300_K_meV_per_K": null, "zero_point_shift_meV": null, "shift_at_300_K_meV": null, "change_from_0_to_300_K_meV": null, "band_gap_at_300_K_in_r²SCAN_eV": null, "by_vibrations_at_a_fixed_lattice": {"slope_at_300_K_meV_per_K": -0.59, "zero_point_shift_meV": -267, "shift_at_300_K_meV": -371}, "valence_edge_at_a_fixed_lattice": {"at": "the zone-boundary point k = (0, 0, 1.5)", "slope_at_300_K_meV_per_K": 0.27, "zero_point_shift_meV": 158, "shift_at_300_K_meV": 200}, "conduction_edge_at_a_fixed_lattice": {"at": "the zone-boundary point k = (0.5, 0, 0.5)", "slope_at_300_K_meV_per_K": -0.32, "zero_point_shift_meV": -109, "shift_at_300_K_meV": -171}, "frohlich_coupling": {"hole": 3.3, "electron": 1.9}, "frohlich_binding_meV": {"hole": 150, "electron": 87}, "frohlich_mass_m_e": {"hole": 2.0, "electron": 0.69}, "mean_electronic_permittivity": 4.6, "mean_static_permittivity": 11.8, "mean_polar_phonon_meV": 45, "mean_phonon_meV": 35, "rms_displacement_along_one_axis_pm": {"O": {"0 K": 5.7, "300 K": 9.9}, "Cu": {"0 K": 5.0, "300 K": 11.8}, "Pr": {"0 K": 3.7, "300 K": 10.2}}}, "structure": {"cell": {"a": 3.796, "c": 17.014}, "sites": [["Pr", "3a", 0, 0, 0], ["Cu", "3b", 0, 0, 0.5], ["O", "6c", 0, 0, 0.3944]], "relaxed_in": "r²SCAN", "starting_structure": "a measured one from the Crystallography Open Database"}, "ground_state": {"method": "r²SCAN", "program": "our DFT code", "energy_above_hull_meV_per_atom": 35, "band_gap_eV": 2.58, "magnetic_order_without_4f_moments": "none"}, "notes_on_the_results": {"notes": ["The expansion changes the volume by +0.63% at 0 K and +0.87% at 300 K, by which temperature it has changed a by +0.17% and c by +0.53%.", "That would move the gap by +15 meV at 0 K and +25 meV at 300 K, with a slope of +0.044 meV/K.", "With that expansion the gap's shifts at 0 and 300 K would be −251 and −346 meV, with a slope of −0.544 meV/K. Those totals are too unsure to be among the values, and the shifts at a fixed lattice aren't those of a real crystal.", "Halving that mesh moves the shifts at 0 and 300 K by 9 and 11 meV, and the slope by 0.02 meV/K.", "In a first supercell, of 108 atoms, a phonon branch came out imaginary or nearly so between the calculated wave vectors, so the run was repeated in one of 192 atoms, whose result this is.", "In the first supercell the gap's shifts at a fixed lattice, at 0 and 300 K, were −272 and −393 meV, with a slope of −0.653 meV/K, and may be far off.", "In VASP's runs for the vibrations, the gap between the wave vectors of the ground state's edges is 2.61 eV before any shift."]}, "run_times": {"this_property": ["Our DFT code, r²SCAN single point, 5 runs (4 atoms): from 4 s (196 k-points) to 6 s (675 k-points) on 4 vCPUs (AMD EPYC), summing to 28 s.", "Our DFT code, r²SCAN DFPT permittivity and Born charges with their ground state (4 atoms, 196 k-points, 256-point k-mesh for the field's response in a reduced basis, 1,944-point k-mesh for the sum of the electric susceptibility): 2.3 min on 4 vCPUs (AMD EPYC).", "The learned potential PET-OMat, relaxation, and quasi-harmonic phonons in supercells (4-atom unit cell): 51 s on 4 vCPUs (AMD EPYC).", "Our DFT code, r²SCAN single point with band energies, 7 runs (4 atoms, 196 k-points): from 3 s (bands at 8 k-points) to 7 s (bands at 37 k-points) on 4 vCPUs (AMD EPYC), summing to 36 s."]}}